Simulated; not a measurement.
{"formula": "Pt2Zn4GaAl", "space_group": "P-6m2", "property": "optical response and colour of a metal", "method": {"name": "r²SCAN", "program": "dft", "known_error": "In our tests on 21 metals, its reflectance near 633 nm missed the measured one by 4 percentage points in the median, but by 19 to 28 in copper, TiN and AuAl₂, and in an earlier test by 38 in VN."}, "notes": ["The spectrum is that of independent particles, without local fields or spin–orbit coupling. The free electrons' damping isn't calculated, but taken as 0.1 eV. The transitions between bands are smeared by 0.1 eV, and their lifetimes, which would smooth peaks and dips, are left out.", "A reflectance is a flat surface's at normal incidence, and the colour is that of its mirror reflection in daylight. They and ε are means over polarisations. The film is free-standing and has that mean ε, and the sunlight is AM1.5G. The sphere is far smaller than the wavelength, and a value for a range is a mean over photon energy. The dip is the lowest clear local minimum from 390 to 750 nm, and its place is only rough.", "The lowest plasmon is taken as the first energy at which ε₁ rises through zero with an ε₂ under 2, or under 5 if that zero is sharp. The strongest peak of energy loss can lie far higher. Over 8 eV ε₁ often grazes zero, so the plasmon can be many eV wide, and another zero could have counted. Its energy hasn't been tested against measurement."], "structure": {"cell": {"a": 4.231, "c": 8.018}, "sites": [["Pt", "1a", 0, 0, 0], ["Pt", "1d", "1/3", "2/3", 0.5], ["Zn", "2g", 0, 0, 0.3275], ["Zn", "2h", "1/3", "2/3", 0.1756], ["Ga", "1e", "2/3", "1/3", 0], ["Al", "1f", "2/3", "1/3", 0.5]], "relaxed_in": "r²SCAN", "starting_structure": "a calculated one from the Open Quantum Materials Database"}, "values": {"unscreened_plasma_energy_of_free_electrons_eV": 6.29, "least_unscreened_plasma_energy_over_polarisations_eV": 4.26, "polarisation_of_plasmon_and_onset": "across c", "lowest_plasmon_eV": 15.28, "interband_onset_eV": null, "reflectance_percent": {"450 nm": 50, "550 nm": 47, "633 nm": 50, "650 nm": 48}, "permittivity_at_633_nm": {"ε1": 5.3, "ε2": 16}, "dip_in_reflectance": {"wavelength_nm": 690, "reflectance_percent": 46}, "interband_ε2": {"0.5 eV": 25, "0.75 eV": 16, "1 eV": 14, "1.25 eV": 7.3, "1.5 eV": 7.0, "2 eV": 16, "3 eV": 19, "5 eV": 6.0}, "colour_CIELAB": {"L*": 75, "a*": 3, "b*": -2, "C*": 4}, "sunlight_absorbed_by_an_opaque_piece_percent": 41, "daylight_through_a_10_nm_film_percent": 29, "width_of_hyperbolic_range_eV": 0.18, "absorption_of_a_small_sphere_in_water_um2_per_um3": {"400 to 700 nm": 13, "700 to 1350 nm": 7.6}, "mean_interband_ε2_from_800_to_2500_nm": 13}, "ground_state": {"method": "r²SCAN", "program": "dft", "energy_above_hull_meV_per_atom": 21, "magnetic_order": "none"}, "notes_on_the_results": {"notes": ["The free electrons' plasma energy is 6.29 eV (7.1 across c and 4.3 along c). The plasmon is given for light polarised across c, where the crystal conducts best. That polarisation's ε₁ first rises through zero at 2.26 eV, but with an ε₂ of 14 that is too damped to count as a plasmon. The lowest zero that is sharp, or has little loss, is the plasmon at 15.28 eV. By axis, the lowest plasmons are: none under 8 eV (a zero at 2.26 eV is too damped) across c and 1.22 eV along c.", "Up to 8 eV, the mean ε₂ of the transitions between bands has local peaks of 19 at 3.0 eV and 6.8 at 6.9 eV. For light polarised across c, the ε₂ of the transitions between bands is already over 1 at 0.3 eV, the lowest energy that is looked at, so no onset is given. A clear window, in which it stays under 1 just above the plasmon, is looked for only where the plasmon lies under 5 eV.", "At 633 nm, by axis, ε is −0.97 + 17i across c and 18 + 14i along c. Depending on the polarisation, it reflects 52% across c and 45% along c, a contrast of 7 points.", "Between 0.5 and 5 eV, a small sphere of it in water absorbs with its most prominent peak at 1.15 eV, where its cross-section for each volume is 11 μm² per μm³ and ε is −2.7 + 3.9i for the polarisation that absorbs most. By 5 eV that cross-section has risen further, to 87. The sphere's plasmon needs ε₁ near −3.5 and a small ε₂.", "From 1.29 eV to 1.47 eV the crystal is hyperbolic: ε₁ is negative for one polarisation and positive for another, and in both larger in size than ε₂. The loss matters least at 1.33 eV, where ε is −19 + 11i across c and 4.1 + 2.1i along c. Its lower end is set by the positive ε₁, and just beyond it ε is 2.2 + 2.4i along c. Its upper end is set by the negative ε₁, and just beyond it ε is −11 + 11i across c."]}, "run_times": {"this_property": ["r²SCAN single point with independent-particle optics (8 atoms, 600 k-points, 99 bands, k·p interpolation between the k-points): 80 s on 4 vCPUs (AMD EPYC)."]}}